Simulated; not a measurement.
{"formula": "Li2(OH)I", "space_group": "Pnma", "property": "point defect", "of": {"defect": "Ho on Li's site"}, "method": {"name": "r²SCAN supercell at one k-point, searched from several starting structures in PBEsol, relaxed in VASP, given its energies by single points in our DFT code, corrected for its size, and set against HSE06's band edges, with the 4f electrons of Ho held in the core, as many as Ho³⁺ has", "program": "VASP 6.6.1 for the supercells' structures, with our DFT code for their energies, our DFT code for the band edges and the permittivity, our DFT code for the search for higher spins, and pydefect 0.10.1 for the correction", "known_error": "This sort of defect wasn't checked systematically, but donors' levels deeper than 0.1 eV were 0.4 eV from measured ones on average, and anion vacancies' 0.6 eV; any level at which the 4f shell of Ho gains or loses an electron is missing, and so is any charge that needs one; formation energies were 0.5 eV off for Schottky and Frenkel pairs, nearly all in halides, and a like calculation of neutral oxygen vacancies was 0.8 eV off. All those tests but the oxygen vacancies' had VASP's energies for the supercells, and not our DFT code's. For those energies the cells weren't relaxed again in our DFT code, which would usually change the energies only slightly. A capture's relaxation and emission peak are more sensitive to that."}, "notes": ["Charges from +2 to −2 were calculated, in a supercell of 80 atoms whose images lie 12.3 Å apart. There, at one mean-value k-point, away from Γ, VASP relaxed 18 defect structures with PBEsol, and then, with r²SCAN, the best at each charge that the defect held. A relaxation stops, often at its first step in the second functional, once it is predicted to gain under 4 meV more in the first or 8 meV in the second, and that gain is counted. One that runs out of steps may have up to 50 meV left. The size correction (after Kumagai and Oba) uses a static permittivity of 4.3 to 5.0 by axis.", "The 4f electrons of Ho are held in the core, so any band edge, level or trapping that they would bring is left out.", "The remaining notes are on the crystal's structure and ground state.", "The gap in r²SCAN is typically 20 to 30% too narrow, by our tests.", "With spin–orbit coupling a gap in r²SCAN is usually too narrow, so it needn't be nearer the real one than the gap without."], "caution": "Some of these results are doubtful; see the notes after them.", "values": {"host_band_gap_eV": 5.45, "stable_charges": [2, 1, 0, -1], "transition_levels": [{"charges": "+2/+1", "above_valence_band_eV": 3.43, "below_conduction_band_eV": 2.02}, {"charges": "+1/0", "above_valence_band_eV": 4.49, "below_conduction_band_eV": 0.96}, {"charges": "0/-1", "above_valence_band_eV": 5.26, "below_conduction_band_eV": 0.19}], "formation_energy_with_fermi_level_at_valence_band_top_eV": {"+2": -0.66, "+1": 2.77, "0": 7.26, "-1": 12.52, "-2": 18.76}, "formation_energy_with_fermi_level_in_mid_gap_eV": 4.79, "growth_for_these_energies": {"favours_the_defect": "most", "chemical_potentials_from_elements_at_0_K_eV": {"Ho": -5.83, "Li": -1.61}, "in_equilibrium_with": ["H₂ gas at 1000 K and 1 bar", "solid LiI from the Materials Project", "solid LiHoO₂ (structure by analogy)"]}, "unpaired_electrons_outside_4f_shells": {"+2": 0, "+1": 1, "0": null, "-1": 1}, "capture_of_a_carrier": {"charge_before": 1, "captures": "hole", "zero_phonon_line_eV": 3.43, "relaxation_energy_eV": null, "mean_phonon_energy_meV": null, "huang_rhys_factor": null, "classical_barrier_to_nonradiative_capture_eV": null, "emission_peak_if_radiative_eV": null, "emission_width_at_300_K_eV": null}}, "structure": {"cell": {"a": 10.335, "b": 5.556, "c": 6.664}, "sites": [["Li", "8d", 0.1095, 0.0004, 0.061], ["O", "4c", 0.4804, 0.25, 0.4177], ["H", "4c", 0.4499, 0.25, 0.2804], ["I", "4c", 0.3258, 0.25, 0.9154]], "relaxed_in": "r²SCAN", "starting_structure": "a calculated one from the Materials Project"}, "ground_state": {"method": "r²SCAN", "program": "our DFT code", "energy_above_hull_meV_per_atom": 0, "magnetic_order": "none"}, "notes_on_the_results": {"notes": ["Aligned by the mean electrostatic potential, HSE06's valence-band top lies 0.39 eV below r²SCAN's, and its conduction-band bottom 0.08 eV above r²SCAN's, whose gap is 4.97 eV with the supercell's settings. These values leave out spin–orbit coupling, which narrows the ground state's gap by 0.24 eV. Unless it is said below, a deep level stays put while those edges move, so its depth changes by that edge's shift.", "The formation energies and levels are from single points in our DFT code with r²SCAN, at the same k-point, on the structures that VASP relaxed: the perfect cell's and the defect's at charges of +2, +1, 0, −1 and −2. The elements' energies are our DFT code's too, as the chemical potentials are. The structures, the spins, the orbitals that decide which states count and the relaxation that follows a capture are VASP's. So are r²SCAN's own gap and band edges above, and the energy by which the perfect crystal traps a carrier, which therefore compares only roughly with the energies here. Our DFT code holds the 4f electrons of Ho in the core too, with an f projector that was set by agreement with VASP.", "At a charge of +2, it has 2 O at 2.17 to 2.22 Å, 1 H at 2.63 Å and 2 I at 3.02 to 3.06 Å, where Li had 2 O at 1.93 Å, 1 H at 2.41 Å and 2 I at 2.81 Å, and lies 1.0 Å off the site, and one H atom has moved 1.1 Å away from the defect's site. At a charge of +1, with one unpaired electron and 86% of the atoms' spin on one Ho, it has 2 O at 2.19 to 2.23 Å, 1 H at 2.67 Å and 1 I at 3.02 Å, where Li had 2 O at 1.93 Å, 1 H at 2.41 Å and 2 I at 2.81 Å (of which 1 I is now 3.45 Å away), and lies 1.2 Å off the site, and one H atom has moved 1.1 Å away from the defect's site. At a charge of 0, with two unpaired electrons and 76% of the atoms' spin on one Ho, it has 2 O at 2.27 to 2.33 Å, 2 H at 2.69 to 2.74 Å and 2 I at 2.97 to 3.13 Å, where Li had 2 O at 1.93 Å, 2 H at 2.41 Å and 2 I at 2.81 Å, and lies 0.8 Å off the site, and one I atom has moved 1.0 Å away from the defect's site. At a charge of −1, with one unpaired electron and 55% of the atoms' spin on one Ho, it has 2 O at 2.33 Å, 2 H at 2.51 to 2.77 Å and 2 I at 3.04 to 3.21 Å, where Li had 2 O at 1.93 Å, 2 H at 2.41 Å and 2 I at 2.81 Å, and lies 0.8 Å off the site, and one I atom has moved 1.1 Å away from the defect's site.", "Where a closed shell's last filled and first empty orbitals lay close in energy and were at least partly localised, our DFT code relaxed it in r²SCAN both without spin and as a triplet. For the charge of 0, where they lay 0.89 eV apart, the triplet was then relaxed in VASP too, and there it lies 0.13 eV lower than the closed shell, and so takes its place. So the spin at 0 is unsure in r²SCAN. No state with opposed spins and no net moment was sought.", "At a charge of +1 the defect can capture a hole from the valence-band top, which frees 3.43 eV. The energy that the atoms then give to phonons is too sensitive to the small forces that were left on the initial structure, so it isn't given, and nor is what follows from it. Any error in HSE06's gap passes into these energies. Transitions within Ho's own d or f shells weren't calculated. The hole is taken from its band's edge, though by this method it first traps itself in this crystal, by 0.71 eV, which would lower the zero-phonon line by as much.", "H₂, I₂ and O₂ are taken as no richer than at 1000 K and 1 bar, and all else is at 0 K. With the Fermi level less than 0.33 eV above the valence-band top its energy is below zero, so it would form until it had pushed the Fermi level back. The supercell's shape and volume were held, and the strain around this Ho reaches its images, so the formation energies may be too high or too low.", "The size correction reaches 1.6 eV, so the energy at a charge of +2 is less sure. Each charge's spin was chosen at a k-point that splits degenerate levels, and in PBEsol unless another came close there or a triplet was run as above, so a higher one may be the true one. Only the nearest neighbours are listed, so longer bonds may be left out. HSE06 often makes so wide a gap too narrow, by a few tenths of an eV or, in the widest, by over 2 eV, so levels may lie further from one edge or both than is given, and one just inside the true gap may be missed. The edges' error also passes into the formation energies of charged states, and of those with a shallow or localised carrier.", "The remaining notes are on the crystal's structure and ground state.", "The competing phase LiI in space group P6_3mc has its ions in tetrahedra, and isn't the usual form, which is rock salt."]}, "run_times": {"this_property": ["Our DFT code, r²SCAN single point, 2 runs: 11 s (20 atoms, 24 k-points) and 61 s (80 atoms, 1 k-point) on 4 vCPUs.", "Our DFT code, r²SCAN single point, 5 runs (80 atoms, 1 k-point): from 21 s (charged cell) to 71 s (spin-polarised, charged cell) on 16 vCPUs (Intel Xeon), summing to 3.8 min.", "Our DFT code, HSE06 single point with band energies (20 atoms, 18 k-points, bands at 2 k-points): 52 s on 16 vCPUs (AMD EPYC).", "Our DFT code, r²SCAN single point with band energies (20 atoms, 64 k-points, bands at 4 k-points): 17 s on 4 vCPUs (AMD EPYC).", "Our DFT code, r²SCAN DFPT Γ-point phonons, permittivity and Born charges with their ground state (20 atoms, 24 k-points, further k-points of its own for the field's response): 28 s on 16 vCPUs (AMD EPYC).", "pydefect, finite-size charge corrections, 21 runs: 2 to 4 s each on 4 vCPUs, summing to 52 s.", "Our DFT code, r²SCAN relaxation of a supercell's atoms, to compare its spins, 2 runs (80 atoms, 1 k-point): 75 s (2 steps) and 3.9 min (spin-polarised, 5 steps) on 4 vCPUs (Intel Xeon).", "Its runs, timed or not, include those on the perfect crystal, and any on an element, but not those behind its hull of competing phases."]}}